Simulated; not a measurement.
{"formula": "CdCr2Se4", "space_group": "Fd-3m", "property": "the electronic and static permittivities, Born charges and optical vibrations at Γ", "method": {"name": "the dielectric response, starting from the crystal as relaxed in r²SCAN", "program": "our DFT code", "run_in": "PBEsol+U", "as_run": ["Perturbation theory here doesn't take r²SCAN with spin, so the crystal was relaxed again in PBEsol+U, with a U of 2.8 eV on Cr. Its cell is then 1.3% smaller, and its gap on the k-mesh is 0.28 eV."], "by_quantity": ["birefringence: PBEsol+U, of the electrons alone, at long wavelengths, on the crystal relaxed again in that, with a U of 2.8 eV on Cr; in size", "electronic permittivity, static permittivity: PBEsol+U, on the crystal relaxed again in that, with a U of 2.8 eV on Cr", "refractive index: PBEsol+U, of the electrons alone, at long wavelengths, on the crystal relaxed again in that, with a U of 2.8 eV on Cr"], "in_general": "Perturbation theory gives the electronic permittivity and Born charges, without dispersion corrections. Where it can't take the ground state's functional, the crystal is relaxed in another. Harmonic vibrations give the ions' part. Against measurements, r²SCAN's electronic permittivity was typically 5% off (HSE06's 2%), at worst 31% high or 66% low, and the top frequency 3%. Across 120 crystals, r²SCAN's static permittivity was typically 4% off below 20, and 21% above. Our DFT code gives the electrons' response and force constants. A repeat uses VASP. Our own scripts take slopes where VASP gives only forces or Berry phases, impose symmetry and sum rules, find the modes, and apply Gonze and Lee's formulas.", "caveats": ["In our tests on other crystals, without a U, PBEsol's electronic permittivity was typically 10% above measurement, and more at narrow gaps."]}, "notes": ["Our DFT code calculated the response to a field and the vibrations at Γ by perturbation theory in PBEsol+U, for the relaxed crystal, in its magnetic order."], "values": {"electronic_permittivity": 11.93, "static_permittivity": 13.8, "refractive_index": 3.454, "birefringence": 0, "lowest_optical_vibration_at_Γ_in_cm⁻¹": 77, "highest_vibration_at_Γ_without_the_longitudinal_shift_in_cm⁻¹": 294, "highest_vibration_at_Γ_with_the_longitudinal_shift_in_cm⁻¹": 294}, "structure": {"origin_choice": 2, "cell": {"a": 10.81}, "sites": [["Cd", "8a", 0.125, 0.125, 0.125], ["Cr", "16d", 0.5, 0.5, 0.5], ["Se", "32e", 0.2646, 0.2646, 0.2646]], "relaxed_in": "r²SCAN", "starting_structure": "a measured one from the Crystallography Open Database"}, "notes_on_the_results": {"notes": ["Perturbation theory here doesn't take r²SCAN with spin, so the crystal was relaxed again in PBEsol+U, with a U of 2.8 eV on Cr. Its cell is then 1.3% smaller, and its gap on the k-mesh is 0.28 eV. In our tests on other crystals, without a U, PBEsol's electronic permittivity was typically 10% above measurement, and more at narrow gaps.", "Electronic permittivity ε∞, with the ions held: 11.93. Well below the gap and above the vibrations, the mean gives a refractive index of 3.454.", "Born charges in e, as means over directions: Cd +2.18, Cr +1.53 (principal values +0.80, +0.80 and +2.99), Se −1.31.", "Static permittivity, with the ions free and the cell held: 13.8. Of the 1.91 that the ions add to the mean, 0.92 comes from the vibration at 272 cm⁻¹ (kinetic energy 75% Cr and 25% Se), 0.69 from that at 77 cm⁻¹ (47% Cd, 41% Se and 12% Cr) and 0.30 from that at 179 cm⁻¹ (52% Se, 31% Cd and 17% Cr). The polar vibrations' mean frequency, weighted by what each adds and taken over inverse squares, is 118 cm⁻¹.", "Optical vibrations at Γ, without the longitudinal shift, in cm⁻¹: 77* (×3), 81 (×3), 83 (×3), 136 (×2), 137 (×3), 147 (×2), 158 (×3), 179* (×3), 204, 207 (×3), 221, 241 (×2), 249 (×3), 272* (×3), 285* (×3), 294. Those marked * are infrared-active. The lowest one's kinetic energy is 47% Cd, 41% Se and 12% Cr, and the highest one's 91% Cr. With the field that a long polar wave brings, the polar vibrations reach 285 cm⁻¹ at most, so the highest frequency is still the 294 of one that isn't polar."]}, "run_times": {"this_calculation": ["Our DFT code, PBEsol+U single point, 14 runs (14 atoms, spin-polarised): from 10 s (16 k-points, light settings) to 59 s (3×3×3 k-mesh) on 4 vCPUs (Intel Xeon), summing to 6.5 min.", "Our DFT code, PBEsol+U search for the lowest filling of the orbitals, 2 runs (14 atoms, 2×2×2 k-mesh, spin-polarised, light settings): 9 to 15 s each on 4 vCPUs (Intel Xeon).", "Our DFT code, PBEsol+U relaxation (14 atoms, 4×4×4 k-mesh, spin-polarised, 4 steps): 91 s on 4 vCPUs (Intel Xeon).", "Our DFT code, PBEsol+U single point with band energies, 2 runs (14 atoms, 5×5×5 k-mesh, spin-polarised): 45 s (bands at 19 k-points) and 95 s (bands at 33 k-points) on 4 vCPUs (Intel Xeon).", "Our DFT code, PBEsol+U DFPT Γ-point phonons, permittivity and Born charges with their ground state (14 atoms, 5×5×5 k-mesh, 10×10×10 k-mesh for the field's response in a reduced basis, spin-polarised): 4.7 min on 32 vCPUs (AMD EPYC).", "Together these used 3.2 vCPU-hours."]}}